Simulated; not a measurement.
{"material": "amorphous TiO₂ on Si₃Ge", "family": "amorphous insulators on silicon, germanium and other cubic channels", "design": {"channel": "Si3Ge", "host": "Ti", "guest": null, "share": 0.2, "nitrogen": 0}, "what": "one periodic stack of amorphous TiO₂ and Si₃Ge(001), with two interfaces", "formula": "Ti39Ge24O94Si64", "method": "A stack is periodic, with two abrupt interfaces on Si₃Ge(001), and has no native oxide, interlayer, hydrogen or fixed charge. The insulator has just enough extra anions to take the electrons of the faces' cut bonds. The channel is an unstrained, ordered cell of eight atoms, and not a random alloy. The insulator was melted and quenched between the faces by the learned potential PET-MAD, with every mass set to 25 u, under restraints that keep the channel whole, its back bonds free of anions, the anions apart and the film unpolarised. Then r²SCAN relaxed it for up to about eight steps at one k-point, with the channel's inner planes held, and lined up the two sides by the potentials at their atoms. The insulator's edges are medians over 6 cells of the glass alone, which PET-MAD quenched and r²SCAN relaxed. They are from PBE0 with 1/ε∞ of exact exchange, in one snapshot of PET-MAD's zero-point and 300 K vibrations. The channel's edges are HSE06's at r²SCAN's lattice, with the valence edge raised as spin–orbit coupling raises r²SCAN's. The code is our DFT code, but for the channel's lattice and spin–orbit shift and the glass's ε∞, which are VASP's.", "check_against_measurements": {"summary": "This method failed its check, against internal photoemission from one group on 12 channels and photoemission from seven groups on silicon. Between channels, a change in the insulator's conduction edge over the channel's valence edge was 0.68 eV off (root mean square), where 0.5 was allowed and predicting no change gives 0.70. A change of insulator was 0.69 eV off for electrons, against 0.64, and 0.87 for holes, against 0.92. Without silica, both were about twice as far off as predicting no change. Against internal photoemission, the conduction edges of insulators other than silica lay 0.5 eV too low on silicon, on average, and 0.5 eV too high on germanium. Barriers for holes were 0.7 eV too high on average, and Al₂O₃'s and HfO₂'s on silicon 0.9 to 2.3 eV too high. Nine of the alloy channels weren't compared, SiGe among them. The channel's gap, which the barrier for electrons subtracts, is unchecked, as are the density, the permittivity and the bonds.", "properties": {}}, "caveats": ["The potential feels no long-range field, and it sets where the ions near the interface end up, and so the interface's dipole. Melting eight pairs again in r²SCAN moved their mean barriers by up to 0.7 eV, and the standard errors leave that out.", "A stack has a gap if r²SCAN gives it over 0.3 eV at its one k-point. The others are averaged in, and the mean is unsound if they are the majority.", "By our own rule, a cell is partly crystallised if its cations' strongest Bragg peak is over half a perfect crystal's. Glassy ones have 0.15 to 0.4 of it, and some lie between.", "The hybrid's gaps of these glasses can miss those of real films by about 2 eV either way. Silica's is 9.9 eV against a measured 8.9 (Afanas'ev and Stesmans, 2000)."], "against_photoemission": "This very pair wasn't compared. In the check's TiO₂ on Si, the barrier for holes is 1.13 eV above one group's measured value. This design may miss by another amount.", "this_stack": {"electron_barrier_ev": null, "hole_barrier_ev": null, "r2scan_gap_at_one_k_point_ev": 0.118}, "mean_of_all_stacks": {"electron_barrier_ev": null, "hole_barrier_ev": null, "percent_with_a_gap": 40.0}, "partly_crystallised": false, "strongest_bragg_peak_of_the_cations": 0.205, "mean_atom_of_the_channel_faces": {"bonds_to_insulator_anions": 2.125, "bonds_to_insulator_cations": 0.0, "bonds_along_the_face": 0.0, "share_with_under_four_bonds": 0.0}, "largest_force_left_ev_angstrom": 0.09, "quench_ps": 14.1, "structure_from_learned_potential": {"lattice_angstrom": [[10.99, 0.0, 0.0], [0.0, 10.99, 0.0], [0.0, 0.0, 31.023]], "sites_fractional": [["Si", 0.0355, 0.0247, 0.4439], ["Si", 0.2337, 0.2344, 0.4466], ["Si", 0.949, 0.4519, 0.4503], ["Si", 0.2372, 0.7558, 0.4485], ["Si", 0.5486, 0.0454, 0.4493], ["Si", 0.7502, 0.2472, 0.4339], ["Si", 0.5277, 0.5247, 0.4432], ["Si", 0.7376, 0.7204, 0.4385], ["Ge", 0.1151, 0.3714, 0.4043], ["Si", 0.3867, 0.1329, 0.4042], ["Ge", 0.1343, 0.8813, 0.3976], ["Si", 0.3706, 0.629, 0.4046], ["Ge", 0.6205, 0.379, 0.3961], ["Si", 0.8854, 0.1204, 0.3981], ["Ge", 0.6261, 0.8797, 0.4034], ["Si", 0.8789, 0.6105, 0.3987], ["Si", 0.0014, 0.2501, 0.3542], ["Ge", 0.262, 0.0086, 0.3549], ["Si", 0.0016, 0.7485, 0.3561], ["Ge", 0.2479, 0.5006, 0.3579], ["Si", 0.4969, 0.2508, 0.3542], ["Ge", 0.753, 0.9976, 0.3548], ["Si", 0.4958, 0.7525, 0.3575], ["Ge", 0.7516, 0.4999, 0.3519], ["Si", 0.1236, 0.1264, 0.31], ["Si", 0.3764, 0.3736, 0.31], ["Si", 0.1236, 0.6264, 0.31], ["Si", 0.3764, 0.8736, 0.31], ["Si", 0.6236, 0.1264, 0.31], ["Si", 0.8764, 0.3736, 0.31], ["Si", 0.6236, 0.6264, 0.31], ["Si", 0.8764, 0.8736, 0.31], ["Si", 0.9986, 0.0014, 0.2667], ["Si", 0.2514, 0.2486, 0.2667], ["Si", 0.9986, 0.5014, 0.2667], ["Si", 0.2514, 0.7486, 0.2667], ["Si", 0.4986, 0.0014, 0.2667], ["Si", 0.7514, 0.2486, 0.2667], ["Si", 0.4986, 0.5014, 0.2667], ["Si", 0.7514, 0.7486, 0.2667], ["Ge", 0.1236, 0.3736, 0.2224], ["Si", 0.3764, 0.1264, 0.2224], ["Ge", 0.1236, 0.8736, 0.2224], ["Si", 0.3764, 0.6264, 0.2224], ["Ge", 0.6236, 0.3736, 0.2224], ["Si", 0.8764, 0.1264, 0.2224], ["Ge", 0.6236, 0.8736, 0.2224], ["Si", 0.8764, 0.6264, 0.2224], ["Si", 0.9986, 0.2486, 0.1771], ["Ge", 0.2514, 0.0014, 0.1771], ["Si", 0.9986, 0.7486, 0.1771], ["Ge", 0.2514, 0.5014, 0.1771], ["Si", 0.4986, 0.2486, 0.1771], ["Ge", 0.7514, 0.0014, 0.1771], ["Si", 0.4986, 0.7486, 0.1771], ["Ge", 0.7514, 0.5014, 0.1771], ["Si", 0.1236, 0.1264, 0.1328], ["Si", 0.3764, 0.3736, 0.1328], ["Si", 0.1236, 0.6264, 0.1328], ["Si", 0.3764, 0.8736, 0.1328], ["Si", 0.6236, 0.1264, 0.1328], ["Si", 0.8764, 0.3736, 0.1328], ["Si", 0.6236, 0.6264, 0.1328], ["Si", 0.8764, 0.8736, 0.1328], ["Si", 0.9986, 0.0009, 0.0887], ["Si", 0.2511, 0.2499, 0.0865], ["Si", 0.0005, 0.4961, 0.0867], ["Si", 0.2453, 0.7523, 0.092], ["Si", 0.498, 0.002, 0.0895], ["Si", 0.7479, 0.2526, 0.0892], ["Si", 0.5035, 0.4978, 0.0896], ["Si", 0.7536, 0.7425, 0.0862], ["Ge", 0.11, 0.3554, 0.0395], ["Si", 0.3869, 0.1312, 0.0421], ["Ge", 0.1154, 0.8647, 0.0451], ["Si", 0.3705, 0.6269, 0.052], ["Ge", 0.601, 0.3503, 0.0433], ["Si", 0.8764, 0.1294, 0.0462], ["Ge", 0.6089, 0.8614, 0.0459], ["Si", 0.8751, 0.6129, 0.0384], ["Si", 0.9614, 0.2298, 0.984], ["Ge", 0.2736, 0.9709, 0.005], ["Si", 0.022, 0.7223, 0.9956], ["Ge", 0.2372, 0.5164, 0.0047], ["Si", 0.4985, 0.1903, 0.977], ["Ge", 0.7202, 0.0172, 0.0083], ["Si", 0.4656, 0.751, 0.0012], ["Ge", 0.7549, 0.4474, 0.9956], ["O", 0.5054, 0.3861, 0.6619], ["O", 0.635, 0.1367, 0.9828], ["Ti", 0.1013, 0.1037, 0.921], ["O", 0.2824, 0.925, 0.8226], ["Ti", 0.3732, 0.4028, 0.525], ["Ti", 0.1062, 0.9397, 0.8306], ["O", 0.8216, 0.8221, 0.8847], ["O", 0.8396, 0.3591, 0.8828], ["O", 0.1445, 0.6819, 0.6867], ["O", 0.0849, 0.0212, 0.6161], ["Ti", 0.3914, 0.8916, 0.712], ["Ti", 0.9992, 0.3768, 0.9027], ["O", 0.3604, 0.5727, 0.6346], ["Ti", 0.7015, 0.4687, 0.8773], ["Ti", 0.6579, 0.6086, 0.7734], ["O", 0.9129, 0.7378, 0.7362], ["Ti", 0.9817, 0.0306, 0.6633], ["O", 0.7671, 0.9369, 0.9609], ["O", 0.3077, 0.9856, 0.5624], ["Ti", 0.6073, 0.0235, 0.7464], ["O", 0.3313, 0.1796, 0.6393], ["O", 0.4832, 0.9274, 0.7711], ["Ti", 0.4655, 0.2584, 0.6235], ["O", 0.6628, 0.2703, 0.8481], ["O", 0.5221, 0.6545, 0.967], ["O", 0.0952, 0.4008, 0.8537], ["O", 0.0872, 0.0855, 0.8057], ["O", 0.5035, 0.9939, 0.4957], ["O", 0.6714, 0.4835, 0.8154], ["Ti", 0.3158, 0.3908, 0.7531], ["Ti", 0.9797, 0.7164, 0.6826], ["O", 0.3571, 0.3675, 0.8735], ["O", 0.8344, 0.079, 0.6457], ["O", 0.4477, 0.1117, 0.8531], ["O", 0.2577, 0.4819, 0.8057], ["O", 0.1604, 0.4659, 0.7365], ["O", 0.3079, 0.0363, 0.7403], ["Ti", 0.2453, 0.6072, 0.596], ["Ti", 0.7581, 0.2891, 0.7003], ["O", 0.9434, 0.1, 0.9517], ["O", 0.4572, 0.7693, 0.6733], ["O", 0.8559, 0.1882, 0.7969], ["Ti", 0.9565, 0.693, 0.7986], ["O", 0.5204, 0.6681, 0.7896], ["Ti", 0.9275, 0.676, 0.9007], ["O", 0.6539, 0.8856, 0.6267], ["O", 0.2821, 0.3007, 0.4902], ["O", 0.2254, 0.1678, 0.8853], ["O", 0.136, 0.6339, 0.9847], ["O", 0.8248, 0.7628, 0.4784], ["O", 0.4869, 0.4592, 0.4876], ["O", 0.373, 0.8547, 0.9824], ["O", 0.9139, 0.2738, 0.7164], ["O", 0.8813, 0.6109, 0.6553], ["O", 0.0948, 0.5283, 0.5928], ["Ti", 0.4889, 0.5424, 0.6767], ["Ti", 0.4965, 0.4983, 0.9428], ["Ti", 0.4053, 0.895, 0.529], ["O", 0.0724, 0.3013, 0.7817], ["O", 0.5177, 0.9974, 0.6944], ["O", 0.0725, 0.2745, 0.9474], ["Ti", 0.9738, 0.5555, 0.5547], ["O", 0.534, 0.1583, 0.7761], ["Ti", 0.2615, 0.1265, 0.6918], ["O", 0.559, 0.8414, 0.8471], ["O", 0.9963, 0.2016, 0.8716], ["O", 0.6551, 0.1501, 0.4585], ["O", 0.1361, 0.1263, 0.459], ["O", 0.6884, 0.3565, 0.7466], ["O", 0.7669, 0.7434, 0.7981], ["Ti", 0.9781, 0.7888, 0.4975], ["O", 0.6115, 0.6109, 0.6289], ["O", 0.9658, 0.8642, 0.6622], ["Ti", 0.8391, 0.8938, 0.7519], ["O", 0.6321, 0.6259, 0.4558], ["O", 0.4219, 0.1055, 0.9423], ["O", 0.32, 0.2696, 0.7168], ["O", 0.5873, 0.1433, 0.6233], ["O", 0.2108, 0.772, 0.5976], ["Ti", 0.979, 0.1725, 0.7555], ["O", 0.1064, 0.7123, 0.4701], ["Ti", 0.0852, 0.4726, 0.7925], ["O", 0.2882, 0.2154, 0.8014], ["Ti", 0.6705, 0.0333, 0.6549], ["O", 0.2844, 0.9505, 0.6663], ["O", 0.9676, 0.7785, 0.9499], ["O", 0.0983, 0.1349, 0.6958], ["Ti", 0.8702, 0.9554, 0.9186], ["O", 0.8433, 0.3455, 0.4586], ["O", 0.8258, 0.5128, 0.5751], ["Ti", 0.3936, 0.2055, 0.8955], ["O", 0.1892, 0.0311, 0.9603], ["O", 0.4746, 0.7962, 0.5696], ["O", 0.3372, 0.4941, 0.9596], ["O", 0.4399, 0.3217, 0.5697], ["O", 0.8645, 0.3382, 0.9735], ["O", 0.4927, 0.3108, 0.9445], ["Ti", 0.3809, 0.0752, 0.7988], ["O", 0.6855, 0.1412, 0.7071], ["Ti", 0.3951, 0.4939, 0.841], ["Ti", 0.6054, 0.3147, 0.7947], ["O", 0.7873, 0.5999, 0.8791], ["O", 0.7279, 0.9758, 0.7914], ["O", 0.6778, 0.4729, 0.9445], ["O", 0.9967, 0.952, 0.488], ["O", 0.3013, 0.5389, 0.5453], ["O", 0.372, 0.5305, 0.7226], ["O", 0.9273, 0.5291, 0.7953], ["O", 0.7549, 0.3791, 0.6509], ["O", 0.9848, 0.4976, 0.4986], ["Ti", 0.4116, 0.7858, 0.8141], ["O", 0.6199, 0.5803, 0.7168], ["O", 0.9757, 0.7214, 0.5501], ["O", 0.1124, 0.6548, 0.7782], ["O", 0.0468, 0.9673, 0.8868], ["O", 0.9814, 0.8729, 0.8004], ["O", 0.7847, 0.0433, 0.8754], ["Ti", 0.7629, 0.5282, 0.6286], ["O", 0.4603, 0.3996, 0.7923], ["O", 0.3202, 0.8149, 0.4866], ["O", 0.9851, 0.5295, 0.9221], ["O", 0.9331, 0.0194, 0.7308], ["O", 0.7213, 0.9088, 0.7137], ["O", 0.5279, 0.52, 0.8848], ["Ti", 0.8231, 0.198, 0.8532], ["Ti", 0.7125, 0.8722, 0.8401], ["Ti", 0.5443, 0.7677, 0.6229], ["O", 0.3243, 0.7675, 0.7514], ["Ti", 0.2273, 0.6356, 0.7332], ["O", 0.3517, 0.6691, 0.846], ["Ti", 0.1437, 0.237, 0.8338], ["Ti", 0.2222, 0.9331, 0.6101], ["O", 0.0211, 0.6999, 0.8551]]}, "structure_after_r2scan": {"lattice_angstrom": [[10.99, 0.0, 0.0], [0.0, 10.99, 0.0], [0.0, 0.0, 31.023]], "sites_fractional": [["Si", 0.0361, 0.028, 0.4436], ["Si", 0.2333, 0.2372, 0.4466], ["Si", 0.9474, 0.4562, 0.4497], ["Si", 0.2376, 0.7599, 0.4479], ["Si", 0.5492, 0.0491, 0.4488], ["Si", 0.7511, 0.2506, 0.4342], ["Si", 0.5281, 0.5278, 0.4425], ["Si", 0.7361, 0.723, 0.4383], ["Ge", 0.1137, 0.3739, 0.4047], ["Si", 0.3874, 0.1367, 0.4048], ["Ge", 0.1337, 0.8843, 0.3973], ["Si", 0.3701, 0.6311, 0.4049], ["Ge", 0.6206, 0.381, 0.3961], ["Si", 0.8857, 0.1237, 0.3986], ["Ge", 0.6262, 0.8829, 0.4035], ["Si", 0.8769, 0.6132, 0.3989], ["Si", 0.0019, 0.2509, 0.3541], ["Ge", 0.2636, 0.0112, 0.3546], ["Si", 0.0018, 0.7489, 0.3558], ["Ge", 0.2481, 0.5017, 0.3578], ["Si", 0.4977, 0.2518, 0.3539], ["Ge", 0.7546, 0.9999, 0.3547], ["Si", 0.4962, 0.7538, 0.3575], ["Ge", 0.7525, 0.5009, 0.3514], ["Si", 0.1236, 0.1264, 0.31], ["Si", 0.3764, 0.3736, 0.31], ["Si", 0.1236, 0.6264, 0.31], ["Si", 0.3764, 0.8736, 0.31], ["Si", 0.6236, 0.1264, 0.31], ["Si", 0.8764, 0.3736, 0.31], ["Si", 0.6236, 0.6264, 0.31], ["Si", 0.8764, 0.8736, 0.31], ["Si", 0.9986, 0.0014, 0.2667], ["Si", 0.2514, 0.2486, 0.2667], ["Si", 0.9986, 0.5014, 0.2667], ["Si", 0.2514, 0.7486, 0.2667], ["Si", 0.4986, 0.0014, 0.2667], ["Si", 0.7514, 0.2486, 0.2667], ["Si", 0.4986, 0.5014, 0.2667], ["Si", 0.7514, 0.7486, 0.2667], ["Ge", 0.1236, 0.3736, 0.2224], ["Si", 0.3764, 0.1264, 0.2224], ["Ge", 0.1236, 0.8736, 0.2224], ["Si", 0.3764, 0.6264, 0.2224], ["Ge", 0.6236, 0.3736, 0.2224], ["Si", 0.8764, 0.1264, 0.2224], ["Ge", 0.6236, 0.8736, 0.2224], ["Si", 0.8764, 0.6264, 0.2224], ["Si", 0.9986, 0.2486, 0.1771], ["Ge", 0.2514, 0.0014, 0.1771], ["Si", 0.9986, 0.7486, 0.1771], ["Ge", 0.2514, 0.5014, 0.1771], ["Si", 0.4986, 0.2486, 0.1771], ["Ge", 0.7514, 0.0014, 0.1771], ["Si", 0.4986, 0.7486, 0.1771], ["Ge", 0.7514, 0.5014, 0.1771], ["Si", 0.1236, 0.1264, 0.1328], ["Si", 0.3764, 0.3736, 0.1328], ["Si", 0.1236, 0.6264, 0.1328], ["Si", 0.3764, 0.8736, 0.1328], ["Si", 0.6236, 0.1264, 0.1328], ["Si", 0.8764, 0.3736, 0.1328], ["Si", 0.6236, 0.6264, 0.1328], ["Si", 0.8764, 0.8736, 0.1328], ["Si", 0.9977, 0.002, 0.0891], ["Si", 0.2511, 0.2494, 0.0866], ["Si", 0.0001, 0.4959, 0.0863], ["Si", 0.2436, 0.7535, 0.0922], ["Si", 0.4986, 0.001, 0.0899], ["Si", 0.7463, 0.2535, 0.0888], ["Si", 0.5035, 0.4979, 0.0896], ["Si", 0.7534, 0.7431, 0.0865], ["Ge", 0.1137, 0.3577, 0.0385], ["Si", 0.3846, 0.1282, 0.0427], ["Ge", 0.1146, 0.8681, 0.0448], ["Si", 0.3699, 0.6275, 0.0531], ["Ge", 0.6022, 0.3545, 0.0408], ["Si", 0.8754, 0.1295, 0.046], ["Ge", 0.6104, 0.8619, 0.0456], ["Si", 0.8757, 0.6155, 0.038], ["Si", 0.9702, 0.2358, 0.9875], ["Ge", 0.2765, 0.9682, 0.0058], ["Si", 0.0229, 0.7246, 0.9971], ["Ge", 0.2381, 0.5222, 0.0052], ["Si", 0.5015, 0.1988, 0.9816], ["Ge", 0.7194, 0.0199, 0.0091], ["Si", 0.4659, 0.7504, 0.0033], ["Ge", 0.7613, 0.4498, 0.9956], ["O", 0.5078, 0.3954, 0.6628], ["O", 0.6365, 0.1375, 0.982], ["Ti", 0.1067, 0.105, 0.9218], ["O", 0.2917, 0.9354, 0.8227], ["Ti", 0.3756, 0.4069, 0.5241], ["Ti", 0.1148, 0.948, 0.8304], ["O", 0.8285, 0.8272, 0.8847], ["O", 0.8429, 0.3629, 0.8833], ["O", 0.1484, 0.6887, 0.6882], ["O", 0.0887, 0.0284, 0.6162], ["Ti", 0.3954, 0.9021, 0.7121], ["Ti", 0.0001, 0.3779, 0.905], ["O", 0.3632, 0.58, 0.6346], ["Ti", 0.7029, 0.4727, 0.8799], ["Ti", 0.6643, 0.6197, 0.7735], ["O", 0.9174, 0.7433, 0.7362], ["Ti", 0.9881, 0.0395, 0.6634], ["O", 0.7669, 0.9412, 0.9605], ["O", 0.3123, 0.9943, 0.5633], ["Ti", 0.6136, 0.0329, 0.7469], ["O", 0.3385, 0.1885, 0.6401], ["O", 0.4884, 0.939, 0.7709], ["Ti", 0.4707, 0.2689, 0.6237], ["O", 0.6663, 0.2796, 0.8486], ["O", 0.5267, 0.6533, 0.9696], ["O", 0.0959, 0.4054, 0.8551], ["O", 0.0912, 0.0933, 0.8056], ["O", 0.5051, 0.9972, 0.496], ["O", 0.6708, 0.4949, 0.8156], ["Ti", 0.3188, 0.4016, 0.7541], ["Ti", 0.9846, 0.7231, 0.6831], ["O", 0.3607, 0.3722, 0.8757], ["O", 0.8397, 0.0876, 0.6468], ["O", 0.453, 0.1183, 0.8542], ["O", 0.2607, 0.4882, 0.8074], ["O", 0.165, 0.4745, 0.7381], ["O", 0.3138, 0.0458, 0.7395], ["Ti", 0.2507, 0.6139, 0.5944], ["Ti", 0.7616, 0.2986, 0.7004], ["O", 0.9512, 0.0987, 0.9528], ["O", 0.4612, 0.7774, 0.6725], ["O", 0.8584, 0.1961, 0.7978], ["Ti", 0.9599, 0.7003, 0.8011], ["O", 0.5314, 0.6913, 0.7875], ["Ti", 0.9286, 0.6778, 0.9026], ["O", 0.6561, 0.8962, 0.6262], ["O", 0.2811, 0.3054, 0.4905], ["O", 0.229, 0.1738, 0.8854], ["O", 0.137, 0.6384, 0.9845], ["O", 0.8225, 0.7665, 0.4784], ["O", 0.4903, 0.4587, 0.4871], ["O", 0.3742, 0.8522, 0.9826], ["O", 0.9166, 0.2822, 0.7167], ["O", 0.8846, 0.6209, 0.6547], ["O", 0.101, 0.5376, 0.5927], ["Ti", 0.4908, 0.5529, 0.6766], ["Ti", 0.496, 0.5009, 0.9446], ["Ti", 0.4056, 0.9005, 0.5285], ["O", 0.0757, 0.3088, 0.7821], ["O", 0.525, 0.0045, 0.6944], ["O", 0.0777, 0.2749, 0.9479], ["Ti", 0.9781, 0.5614, 0.5539], ["O", 0.5393, 0.1684, 0.7764], ["Ti", 0.2657, 0.1369, 0.6923], ["O", 0.5669, 0.8565, 0.8482], ["O", 0.9984, 0.2053, 0.8721], ["O", 0.6558, 0.1534, 0.4589], ["O", 0.1376, 0.1277, 0.4597], ["O", 0.6939, 0.3651, 0.747], ["O", 0.7761, 0.7541, 0.7988], ["Ti", 0.9779, 0.7912, 0.4959], ["O", 0.6153, 0.62, 0.6295], ["O", 0.9737, 0.8729, 0.6643], ["Ti", 0.8438, 0.8989, 0.7516], ["O", 0.6311, 0.629, 0.4563], ["O", 0.4242, 0.1145, 0.9445], ["O", 0.3212, 0.2795, 0.7179], ["O", 0.5945, 0.1561, 0.6246], ["O", 0.2146, 0.7794, 0.5975], ["Ti", 0.981, 0.1812, 0.7564], ["O", 0.1083, 0.714, 0.4702], ["Ti", 0.0876, 0.4795, 0.7942], ["O", 0.2923, 0.2242, 0.8024], ["Ti", 0.6755, 0.0421, 0.6551], ["O", 0.2895, 0.959, 0.6661], ["O", 0.9675, 0.7839, 0.9511], ["O", 0.1018, 0.142, 0.6962], ["Ti", 0.8767, 0.9568, 0.9214], ["O", 0.8425, 0.3496, 0.4594], ["O", 0.8292, 0.5193, 0.5749], ["Ti", 0.397, 0.2098, 0.8983], ["O", 0.1958, 0.0312, 0.9601], ["O", 0.4753, 0.8011, 0.5695], ["O", 0.3364, 0.4998, 0.9589], ["O", 0.4433, 0.3304, 0.5703], ["O", 0.8713, 0.3407, 0.9726], ["O", 0.4926, 0.3167, 0.9471], ["Ti", 0.3898, 0.0876, 0.8002], ["O", 0.6887, 0.1511, 0.7075], ["Ti", 0.398, 0.4974, 0.8431], ["Ti", 0.6116, 0.328, 0.7957], ["O", 0.7899, 0.6044, 0.8801], ["O", 0.7344, 0.9834, 0.7909], ["O", 0.6828, 0.4726, 0.9434], ["O", 0.9961, 0.9543, 0.4876], ["O", 0.3071, 0.5465, 0.5441], ["O", 0.3755, 0.5414, 0.7234], ["O", 0.9305, 0.5357, 0.795], ["O", 0.7582, 0.3898, 0.6511], ["O", 0.9857, 0.5031, 0.4983], ["Ti", 0.4207, 0.7991, 0.8153], ["O", 0.6228, 0.5875, 0.7176], ["O", 0.9772, 0.7255, 0.5494], ["O", 0.1173, 0.6623, 0.7801], ["O", 0.0567, 0.9699, 0.886], ["O", 0.9917, 0.8777, 0.8006], ["O", 0.7904, 0.0465, 0.8753], ["Ti", 0.767, 0.5376, 0.6278], ["O", 0.463, 0.4084, 0.794], ["O", 0.3178, 0.8209, 0.4873], ["O", 0.9862, 0.5322, 0.9237], ["O", 0.9378, 0.0276, 0.7324], ["O", 0.7282, 0.9195, 0.7129], ["O", 0.5307, 0.5251, 0.8861], ["Ti", 0.8272, 0.2027, 0.8544], ["Ti", 0.721, 0.886, 0.8418], ["Ti", 0.5478, 0.7765, 0.6223], ["O", 0.3276, 0.7796, 0.7509], ["Ti", 0.231, 0.6454, 0.735], ["O", 0.3633, 0.6771, 0.8448], ["Ti", 0.1463, 0.2434, 0.8348], ["Ti", 0.2268, 0.9399, 0.6099], ["O", 0.023, 0.6978, 0.8565]]}, "definitions": "The barrier for holes is the channel's valence edge less the insulator's, and that for electrons is the insulator's conduction edge less the channel's. By our own rule, the glass's valence edge passes over one filled level for every 20 anions, which in oxides usually puts it 0.2 to 0.7 eV under the highest, and with nitrogen can put it further. Its conduction edge passes over up to as many empty levels that are spread over fewer than ten atoms.", "notes_on_the_results": {"why_null": "Most of this design's stacks have no gap, so charge can cross their interfaces and pin the line-up. The mean barriers are left null, as are those of each stack with no gap."}, "run_times": ["r²SCAN and HSE06 on the channel's crystal in our DFT code (8 atoms): 120 s on 16 vCPUs (Intel Xeon).", "melt, quench and vibrations of the glass with PET-MAD, 6 runs (105 atoms): 1,273 to 3,228 s each on 4 vCPUs (AMD EPYC, Intel Xeon).", "r²SCAN relaxation of the glass in our DFT code, 6 runs (105 atoms): 143 to 1,404 s each on 16 vCPUs (AMD EPYC, Intel Xeon).", "levels of the glass in our DFT code, once with HSE06 and twice with dielectric-dependent PBE0, 6 runs (105 atoms): 282 to 732 s each on 16 vCPUs (AMD EPYC).", "melt and quench of the insulator on the channel with PET-MAD, 10 runs (221 atoms): 599 to 1,635 s each on 16 vCPUs (AMD EPYC, Intel Xeon).", "r²SCAN relaxation of the stack in our DFT code, 10 runs (221 atoms): 167 to 1,242 s each on 16 vCPUs (AMD EPYC, Intel Xeon)."]}